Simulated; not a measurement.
{"formula": "Fr4Pb3Cl10", "space_group": "I4/mmm", "property": "electric field gradients and quadrupole couplings", "method": {"name": "r²SCAN+rVV10", "program": "dft", "known_error": "In our tests on 74 crystals, 83 quadrupole couplings of various elements lay typically 10% from the measured ones, and within 25% four times in five, though small ones can be far off."}, "notes": ["The gradients are for atoms at rest. Vzz is the tensor's principal value of largest size. A coupling is the size of eQVzz/h, for the isotope's tabulated quadrupole moment Q (Stone, IAEA, INDC(NDS)-0833, 2021). A site's number counts its element's sites in the structure's order.", "Spin–orbit coupling is left out, which can move the gradients at and beside Pb. In our tests it moved some heavy elements' by next to nothing, and Bi's in Bi₂Se₃ by over half.", "The remaining notes are on the crystal's structure and ground state.", "Nearly all the compounds of Fr from which the hull is built are copies of like elements' compounds, so a missing competing phase is likelier than usual.", "Without spin–orbit coupling, the gap in r²SCAN+rVV10 of a halide of Tl or Pb is typically about 10% too narrow.", "With spin–orbit coupling a gap in r²SCAN+rVV10 is usually too narrow, so it needn't be nearer the real one than the gap without."], "values": {"sites": {"Fr1": {"Vzz_1e21_V_per_m2": -8.8, "asymmetry": 0.0}, "Fr2": {"Vzz_1e21_V_per_m2": 1.77, "asymmetry": 0.0}, "Pb1": {"Vzz_1e21_V_per_m2": -0.89, "asymmetry": 0.0}, "Pb2": {"Vzz_1e21_V_per_m2": -3.88, "asymmetry": 0.0}, "Cl1": {"Vzz_1e21_V_per_m2": 7.76, "asymmetry": 0.05, "Vzz_axis": "at right angles to c (towards a neighbouring Pb)", "isotope": "35Cl", "quadrupole_coupling_size_MHz": 15.3, "highest_NQR_line_MHz": 7.66}, "Cl2": {"Vzz_1e21_V_per_m2": 7.72, "asymmetry": 0.0, "Vzz_axis": "along c (towards a neighbouring Pb)", "isotope": "35Cl", "quadrupole_coupling_size_MHz": 15.3, "highest_NQR_line_MHz": 7.63}, "Cl3": {"Vzz_1e21_V_per_m2": 4.25, "asymmetry": 0.0, "Vzz_axis": "along c (towards a neighbouring Pb)", "isotope": "35Cl", "quadrupole_coupling_size_MHz": 8.4, "highest_NQR_line_MHz": 4.2}, "Cl4": {"Vzz_1e21_V_per_m2": 7.68, "asymmetry": 0.09, "Vzz_axis": "at right angles to c (towards a neighbouring Pb)", "isotope": "35Cl", "quadrupole_coupling_size_MHz": 15.2, "highest_NQR_line_MHz": 7.6}}}, "structure": {"cell": {"a": 5.626, "c": 39.813}, "sites": [["Fr", "4e", 0, 0, 0.3002], ["Fr", "4e", 0, 0, 0.4314], ["Pb", "2a", 0, 0, 0], ["Pb", "4e", 0, 0, 0.1427], ["Cl", "4c", 0, 0.5, 0], ["Cl", "4e", 0, 0, 0.0709], ["Cl", "4e", 0, 0, 0.2134], ["Cl", "8g", 0, 0.5, 0.1383]], "relaxed_in": "r²SCAN+rVV10", "starting_structure": "a guess, made by putting other elements into another crystal's structure, with its cell estimated from like compounds, by learned potentials and a fit to DFT's volumes"}, "ground_state": {"method": "r²SCAN+rVV10", "program": "dft", "energy_above_hull_meV_per_atom": 8, "magnetic_order": "none"}, "notes_on_the_results": {"notes": ["By Löwdin's projections, Cl1's p orbital along the axis of Vzz holds 1.71 electrons, and the two across it 1.93 each on average; Cl2's p orbital along the axis of Vzz holds 1.72 electrons, and the two across it 1.93 each on average; Cl4's p orbital along the axis of Vzz holds 1.71 electrons, and the two across it 1.93 each on average. These counts move charge from anions to cations, so they compare only between sites with like neighbours, and to about 0.03 electron. In our tests such counts followed large changes of a gradient, but not always those of about 10%.", "We haven't compared a gradient at Fr1, Fr2, Pb1 and Pb2 with measurement, so the known error doesn't cover it."]}, "run_times": {"this_property": ["r²SCAN+rVV10 single point with electric field gradients (17 atoms, 81 k-points): 59 s on 4 vCPUs (Intel Xeon).", "r²SCAN+rVV10 single point (17 atoms, 81 k-points): 72 s on 4 vCPUs (Intel Xeon).", "Together these used 8.7 vCPU-minutes."]}}